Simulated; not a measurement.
{"formula": "C30H24Cl2N8O2", "space_group": "P-1", "property": "relaxed structure and formation energy", "method": {"name": "r²SCAN+rVV10", "program": "dft", "known_error": "On molecular and organic crystals with hydrogen in our tests, none with a Hubbard U, it put 14 formation energies 0.1 eV per atom below their measured enthalpies, and made volumes 5% too small, on average. Its competing phases and elements may have used any of our builds. Put on one zero, their energies agreed within 0.13 meV per atom in nine of ten, but about one magnetic run in fifty ended in another state."}, "notes": ["The hull is built from a list of measured and predicted phases of these elements, in the same method. Most of those were relaxed by a learned potential and then loosely by DFT, which in a few left the potential's cell as it was.", "The formation energy leaves out zero-point energy, which matters with so much hydrogen.", "The cohesive energy is relative to free atoms, and not to free molecules.", "An organic compound can lie far above the hull and still keep, since its bonds change only over high barriers.", "The groups are judged by their atoms' distances, and leave out bonds to metals.", "A label such as C1 counts that element's sites, in the structure's order.", "The formation energy is relative to graphite, H₂ molecules, O₂ molecules, N₂ molecules and Cl₂ molecules.", "Our list of phases has no other structure of this formula, so none was compared.", "In a crystal of molecules, the gap in r²SCAN+rVV10 was typically 35 to 45% narrower than by G₀W₀ in our tests."], "structure": {"cell": {"a": 5.81, "b": 7.243, "c": 16.604, "alpha": 86.05, "beta": 89.55, "gamma": 73.82}, "sites": [["C", "2i", 0.033, 0.0918, 0.155], ["C", "2i", 0.0375, 0.5956, 0.7805], ["C", "2i", 0.081, 0.0772, 0.6717], ["C", "2i", 0.093, 0.7913, 0.0946], ["C", "2i", 0.0815, 0.8395, 0.5999], ["C", "2i", 0.1183, 0.2189, 0.2049], ["C", "2i", 0.1433, 0.0362, 0.4067], ["C", "2i", 0.1412, 0.1544, 0.9352], ["C", "2i", 0.1829, 0.9096, 0.1396], ["C", "2i", 0.2011, 0.8503, 0.8755], ["C", "2i", 0.2866, 0.9734, 0.9198], ["C", "2i", 0.3176, 0.466, 0.4548], ["C", "2i", 0.3453, 0.7206, 0.3475], ["C", "2i", 0.3872, 0.3633, 0.5286], ["C", "2i", 0.4296, 0.6037, 0.4256], ["H", "2i", 0.1298, 0.1713, 0.712], ["H", "2i", 0.1529, 0.7043, 0.573], ["H", "2i", 0.2054, 0.2531, 0.969], ["H", "2i", 0.1767, 0.4389, 0.419], ["H", "2i", 0.303, 0.0409, 0.438], ["H", "2i", 0.288, 0.6342, 0.3047], ["H", "2i", 0.3176, 0.7102, 0.8632], ["H", "2i", 0.2978, 0.2573, 0.5514], ["H", "2i", 0.3653, 0.8624, 0.1627], ["H", "2i", 0.4701, 0.9277, 0.942], ["H", "2i", 0.4871, 0.7741, 0.3198], ["H", "2i", 0.4536, 0.7898, 0.6888], ["O", "2i", 0.3859, 0.2897, 0.2826], ["N", "2i", 0.1406, 0.8862, 0.3608], ["N", "2i", 0.1641, 0.4474, 0.7666], ["N", "2i", 0.2203, 0.9116, 0.6488], ["N", "2i", 0.329, 0.1599, 0.2388], ["Cl", "2i", 0.2808, 0.5679, 0.0735]], "relaxed_in": "r²SCAN+rVV10", "before_relaxation": {"source": "a measured one from the Crystallography Open Database", "space_group": "P-1", "cell": {"a": 5.9, "b": 7.223, "c": 17.088, "alpha": 86.11, "beta": 89.63, "gamma": 73.47}, "sites": [["C", "2i", 0.0293, 0.0851, 0.1546], ["C", "2i", 0.0425, 0.6009, 0.7805], ["C", "2i", 0.081, 0.0859, 0.6729], ["C", "2i", 0.0926, 0.7868, 0.0933], ["C", "2i", 0.0938, 0.8475, 0.6024], ["C", "2i", 0.1137, 0.2104, 0.2049], ["C", "2i", 0.1279, 0.0295, 0.4061], ["C", "2i", 0.1374, 0.157, 0.9364], ["C", "2i", 0.1792, 0.903, 0.1386], ["C", "2i", 0.201, 0.855, 0.8752], ["C", "2i", 0.2831, 0.9764, 0.9203], ["C", "2i", 0.3206, 0.4617, 0.4575], ["C", "2i", 0.3408, 0.7121, 0.3497], ["C", "2i", 0.3939, 0.3626, 0.5299], ["C", "2i", 0.4264, 0.6001, 0.4271], ["H", "2i", 0.1241, 0.1686, 0.7073], ["H", "2i", 0.1499, 0.7292, 0.5778], ["H", "2i", 0.1933, 0.2402, 0.9671], ["H", "2i", 0.1978, 0.4348, 0.4288], ["H", "2i", 0.2534, 0.0454, 0.4371], ["H", "2i", 0.2985, 0.6256, 0.3134], ["H", "2i", 0.3021, 0.7314, 0.8648], ["H", "2i", 0.3204, 0.2686, 0.5501], ["H", "2i", 0.3368, 0.8608, 0.1586], ["H", "2i", 0.4407, 0.9352, 0.9403], ["H", "2i", 0.4693, 0.7588, 0.3258], ["H", "2i", 0.481, 0.792, 0.6968], ["O", "2i", 0.3742, 0.281, 0.2818], ["N", "2i", 0.1343, 0.8773, 0.361], ["N", "2i", 0.1691, 0.4531, 0.7682], ["N", "2i", 0.2249, 0.9202, 0.6522], ["N", "2i", 0.3215, 0.1485, 0.2373], ["Cl", "2i", 0.2787, 0.5628, 0.0718]]}}, "values": {"formation_energy_eV_per_atom": 0.003, "energy_above_hull_meV_per_atom": 328, "cohesive_energy_eV_per_atom": 5.06, "band_gap_eV": 2.82, "gap_is_direct": false, "least_direct_gap_eV": 2.85, "density_g_per_cm3": 1.49, "volume_Å3_per_atom": 10.14, "magnetic_order": "none", "covalent_groups_of_non_metals_per_formula_unit": {"C8H5ClN2O": 2, "C14H14N4": 1}, "dimensions_of_bonding": 0, "is_polar": false, "nearest_neighbours_Å": {"H–O": 1.05, "C–H": 1.08, "C–N": 1.16, "C–C": 1.36, "C–Cl": 1.74}, "neighbours": {"C1 and C15": "3 C at 1.39 to 1.51 Å", "C2": "1 N at 1.16 Å and 1 C at 1.43 Å (N–C–C 178°)", "C3": "1 H at 1.08 Å and 2 N at 1.32 and 1.35 Å (N–C–N 111°)", "C4": "2 C at 1.38 and 1.39 Å (122° apart) and 1 Cl at 1.74 Å", "C5 and C7": "1 H at 1.08 Å, 1 C at 1.36 Å and 1 N at 1.37 Å (C–C–N 106 to 109°)", "C6": "1 N at 1.30 Å and 2 C at 1.43 and 1.46 Å", "C8, C9, C10, C11, C12 and C14": "1 H at 1.08 to 1.09 Å and 2 C at 1.38 to 1.40 Å (C–C–C 118 to 121°)", "C13": "2 H at 1.09 Å (108° apart), 1 N at 1.46 Å and 1 C at 1.51 Å (N–C–C 111°)", "H1, H2, H3, H4, H5, H6, H7, H8, H9, H10 and H11": "1 C at 1.08 to 1.09 Å", "H12": "1 O at 1.05 Å, facing 1 N at 1.52 Å (O–H···N 178°)", "O": "1 H at 1.05 Å and 1 N at 1.34 Å", "N1": "3 C (1 at 1.35, 1 at 1.37 and 1 at 1.46 Å)", "N2": "1 C at 1.16 Å", "N3": "2 C at 1.32 and 1.37 Å (106° apart)", "N4": "1 C at 1.30 Å and 1 O at 1.34 Å (C–N–O 114°)", "Cl": "1 C at 1.74 Å"}, "lowest_mixture_of_other_formulas": [{"formula": "C", "share_of_atoms": 0.432}, {"formula": "NH3", "space_group": "P2_13", "share_of_atoms": 0.182, "formation_energy_eV_per_atom": -0.365, "structure_is_from": "the Materials Project"}, {"formula": "NH4Cl", "space_group": "P-43m", "share_of_atoms": 0.182, "formation_energy_eV_per_atom": -0.706, "structure_is_from": "the Materials Project"}, {"formula": "NH4CH2O2N", "space_group": "Ibam", "share_of_atoms": 0.167, "formation_energy_eV_per_atom": -0.731, "structure_is_from": "the Materials Project"}, {"formula": "C3H6N6", "space_group": "P2_1/c", "share_of_atoms": 0.038, "formation_energy_eV_per_atom": -0.23}], "energy_above_that_mixture_meV_per_atom": 328}, "measured": ["Measured at 100 K: a = 5.900 Å, b = 7.223 Å, c = 17.088 Å, α = 86.11°, β = 89.63° and γ = 73.47° (Crystal Growth & Design, 2006; COD 4504817). The relaxed volume is 3.9% smaller. In the measured cell, the relaxed fractional coordinates put every atom but H within 0.12 Å of its measured place, and every H within 0.29 Å. A measured place of H is often rough, above all where it was found with X-rays, which hardly see H and put it too near the atom that it is bonded to."], "notes_on_the_results": {"notes": ["DFT reaches this structure both by itself and after a learned potential has taken the relaxation's first steps. No distortion of lower symmetry was looked for, except any that an order of spins or orbitals brings, so the crystal may be unstable against one.", "The strongest bonds, judged by their lengths, form separate C₁₄H₁₄N₄ and C₈H₅ON₂Cl groups, and the shortest contact between those is H–N at 1.52 Å. Between atoms other than H it is O–N at 2.57 Å.", "No moments survive from a start with parallel spins.", "The band gap is indirect, from the zone-boundary point k = (0.5, 0.5, 0.5) to the zone-boundary point k = (0.5, 0, −0.5). The least direct gap lies at the zone-boundary point k = (0.5, 0, −0.5). Here k is in the reciprocal axes of the conventional cell."]}, "run_times": {"relaxation_and_ground_state": ["The learned potential PET-MAD, first guess at the structure, which DFT may not use (66 atoms): 35 s on 4 vCPUs (Intel Xeon).", "r²SCAN+rVV10 single point, 2 runs (66 atoms, 16 k-points, spin-polarised): 11 to 12 s each on 16 vCPUs (AMD EPYC).", "r²SCAN+rVV10 relaxation, 4 runs (66 atoms): from 21 s (12 k-points, 14 steps) to 68 s (16 k-points, 14 steps) on 16 vCPUs, summing to 2.5 min.", "r²SCAN+rVV10 single point with band energies, 2 runs (66 atoms, 16 k-points): 40 s (bands at 68 k-points) and 60 s (bands at 53 k-points) on 16 vCPUs (Intel Xeon).", "Together these used 75 vCPU-minutes."]}}